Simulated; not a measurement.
{"formula": "AgGa4Al", "space_group": "C2/c", "property": "electric field gradients and quadrupole couplings", "method": {"name": "r²SCAN", "program": "dft", "known_error": "In our tests on 74 crystals, 83 quadrupole couplings of various elements lay typically 10% from the measured ones, and within 25% four times in five, though small ones can be far off."}, "notes": ["The gradients are for atoms at rest. Vzz is the tensor's principal value of largest size. A coupling is the size of eQVzz/h, for the isotope's tabulated quadrupole moment Q (Stone, IAEA, INDC(NDS)-0833, 2021). A site's number counts its element's sites in the structure's order."], "caution": "Some of these results are doubtful; see the notes after them.", "values": {"sites": {"Ag": {"Vzz_1e21_V_per_m2": -2.03, "asymmetry": 0.41}, "Ga1": {"Vzz_1e21_V_per_m2": -3.99, "asymmetry": 0.46, "isotope": "69Ga", "quadrupole_coupling_size_MHz": 16.5, "highest_NQR_line_MHz": 8.53}, "Ga2": {"Vzz_1e21_V_per_m2": -1.34, "asymmetry": 0.83, "isotope": "69Ga", "quadrupole_coupling_size_MHz": 5.52, "highest_NQR_line_MHz": 3.06}, "Al": {"Vzz_1e21_V_per_m2": 0.84, "asymmetry": 0.9, "Vzz_axis": "at 89° to its shortest bond (to Ga)", "isotope": "27Al", "quadrupole_coupling_size_MHz": 2.98, "highest_NQR_line_MHz": 0.801}}}, "structure": {"cell": {"a": 8.581, "b": 9.987, "c": 5.729, "beta": 119.43}, "sites": [["Ag", "4e", 0, 0.0384, 0.25], ["Ga", "8f", 0.1696, 0.4613, 0.7474], ["Ga", "8f", 0.1686, 0.1941, 0.7468], ["Al", "4e", 0, 0.311, 0.25]], "relaxed_in": "r²SCAN", "starting_structure": "a calculated one from the Alexandria database"}, "ground_state": {"method": "r²SCAN", "program": "dft", "energy_above_hull_meV_per_atom": 123, "magnetic_order": "none"}, "notes_on_the_results": {"notes": ["By Löwdin's projections, Al's p orbital along the axis of Vzz holds 0.61 electrons, and the two across it 0.67 each on average. These counts move charge from anions to cations, so they compare only between sites with like neighbours, and to about 0.03 electron. In our tests an imbalance of under 0.2 electron followed the gradient poorly.", "At Ag, Ga1 and Ga2, a coarser mesh of k-points may change the gradient by up to a quarter, or by 0.04 × 10²¹ V/m² where it is small.", "Where the asymmetry is near 1, Vzz's sign and axis say little."]}, "run_times": {"this_property": ["r²SCAN single point with electric field gradients, 2 runs (12 atoms): 20 s (891 k-points) and 20 s (441 k-points) on 16 vCPUs.", "r²SCAN single point (12 atoms, 441 k-points): 22 s on 16 vCPUs (AMD EPYC).", "Together these used 17 vCPU-minutes."]}}